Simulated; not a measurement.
{"formula": "CoIrAl2", "space_group": "P4/mmm", "property": "electric field gradients and quadrupole couplings", "method": {"name": "r²SCAN", "program": "dft", "known_error": "These runs use the DFT code's usual PAW data, as the ground state did."}, "notes": ["The gradients are for atoms at rest. Vzz is the tensor's principal value of largest size. A coupling is the size of eQVzz/h, for the isotope's tabulated quadrupole moment Q (Stone, IAEA, INDC(NDS)-0833, 2021).", "Spin–orbit coupling is left out, which can move the gradients at and beside Ir. In our tests it moved some heavy elements' by next to nothing, and Bi's in Bi₂Se₃ by over half.", "The gradients are those of the magnetic state, whose order, uneven filling of the orbitals or slight distortion can give a site a gradient or an asymmetry that the structure's symmetry forbids. Where it makes a site's atoms differ, the largest is given. An NQR line leaves out the hyperfine field of that order, which would split it.", "The remaining notes are on the crystal's structure and ground state.", "r²SCAN puts the magnetic metals Cr, Fe and Co too low in energy beside many of their compounds, so one that has been made can seem unstable, most of all where that element is among its competing phases.", "r²SCAN can give a metal moments that are too large, or that the real one lacks, and can choose the wrong order."], "caution": "Some of these results are doubtful; see the notes after them.", "structure": {"cell": {"a": 4.169, "c": 2.911}, "sites": [["Co", "1a", 0, 0, 0], ["Ir", "1c", 0.5, 0.5, 0], ["Al", "2e", 0, 0.5, 0.5]], "relaxed_in": "r²SCAN", "starting_structure": "a calculated one from the Open Quantum Materials Database"}, "values": {"sites": {"Co": {"Vzz_1e21_V_per_m2": -0.6, "asymmetry": 0.0, "isotope": "59Co", "quadrupole_coupling_size_MHz": 6.13, "highest_NQR_line_MHz": 1.31}, "Ir": {"Vzz_1e21_V_per_m2": -2.3, "asymmetry": 0.0, "Vzz_axis": "along c", "isotope": "191Ir", "quadrupole_coupling_size_MHz": 45.4, "highest_NQR_line_MHz": 22.7}, "Al": {"Vzz_1e21_V_per_m2": -1.06, "asymmetry": 0.84, "isotope": "27Al", "quadrupole_coupling_size_MHz": 3.77, "highest_NQR_line_MHz": 1.02}}}, "ground_state": {"method": "r²SCAN", "program": "dft", "energy_above_hull_meV_per_atom": 31, "magnetic_order": "antiferromagnetic"}, "notes_on_the_results": {"notes": ["At Ir, a coarser mesh of k-points changes the gradient by 6%.", "By Löwdin's projections in the DFT code, Ir's d orbitals hold 8.24 electrons, and dxy + dx²−y² − (dxz + dyz)/2 − dz² is +0.04, with z along the axis of Vzz. These counts move charge from anions to cations, so they compare only between sites with like neighbours, and to about 0.03 electron. A positive imbalance makes Vzz more positive, but uneven p orbitals, which aren't counted, often outweigh it.", "The gradient at Ir is less sure than the known error says.", "At Co and Al, a coarser mesh of k-points may change the gradient by up to a quarter, or by 0.04 × 10²¹ V/m² where it is small.", "Where the asymmetry is near 1, Vzz's sign and axis say little.", "The remaining notes are on the crystal's structure and ground state.", "The crystal lies 31 meV per atom above another structure of this formula, one from the Materials Project in space group Fm-3m."]}, "run_times": {"this_property": ["r²SCAN single point with electric field gradients (8 atoms, 16×16×16 k-mesh, spin-polarised): 3.3 min on 4 vCPUs (Intel Xeon).", "r²SCAN single point with electric field gradients on a coarser k-mesh as a check (8 atoms, 1,944 k-points, spin-polarised): 57 s on 4 vCPUs (Intel Xeon).", "r²SCAN single point (8 atoms, 864 k-points, spin-polarised): 41 s on 4 vCPUs (Intel Xeon).", "Together these used 20 vCPU-minutes."]}}